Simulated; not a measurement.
{"formula": "CsSc(CO3)2", "space_group": "C2/c", "property": "effective masses", "method": {"name": "r²SCAN without spin–orbit coupling or phonons, as the bare bands' conductivity masses, averaged over each edge's carriers at 300 K", "program": "The DFT code and BoltzTraP2 26.3.1", "known_error": "We have no test on bands as narrow as its holes', whose masses depend strongly on the functional, and whose real carriers often hop as small polarons, while in our tests the electrons' masses of 12 semiconductors were 8% off HSE06's."}, "notes": ["A carrier's mass is the harmonic mean over directions.", "The distance to the next band is the least at one k-point, among the states within 0.1 eV of the edge.", "Coordinates of k are in the reciprocal axes of the conventional cell.", "The remaining notes are on the crystal's structure and ground state.", "The gap in r²SCAN is typically 20 to 30% too narrow, by our tests."], "caution": "The crystal's structure or ground state is in some doubt; see the notes after the results.", "structure": {"cell": {"a": 8.793, "b": 9.453, "c": 7.529, "beta": 113.4}, "sites": [["Cs", "4e", 0, 0.108, 0.25], ["Sc", "4e", 0, 0.6546, 0.25], ["C", "8f", 0.2054, 0.3877, 0.202], ["O", "8f", 0.0899, 0.3439, 0.0456], ["O", "8f", 0.1582, 0.1816, 0.7222], ["O", "8f", 0.1857, 0.5008, 0.7875]], "relaxed_in": "r²SCAN", "starting_structure": "a calculated one from the Alexandria database"}, "values": {"electron_mass_mₑ": 1.2, "electron_masses_by_direction_mₑ": {"along b": 0.9, "at 6° from the normal to the bc plane": 1.0, "at 6° from c": 2.0}, "electron_density_of_states_mass_mₑ": 1.2, "effective_density_of_conduction_states_at_300_K_per_cm3": 3.2e+19, "conduction_bottom_at": "zone-boundary point k = (0, 1, 0)", "distance_to_the_next_conduction_band_eV": 0.17, "hole_mass_mₑ": 4.9, "hole_masses_by_direction_mₑ": {"along b": 3.3, "at 3° from a": 3.6, "at 3° from the normal to the ab plane": 36}, "hole_density_of_states_mass_mₑ": 7.4, "effective_density_of_valence_states_at_300_K_per_cm3": 5e+20, "valence_top_at": "Γ", "distance_to_the_next_valence_band_eV": 0.0}, "ground_state": {"method": "r²SCAN", "program": "dft", "energy_above_hull_meV_per_atom": 20, "magnetic_order": "none"}, "notes_on_the_results": {"notes": ["The remaining notes are on the crystal's structure and ground state.", "The crystal lies 20 meV per atom above another structure of this formula, one from our own calculations in space group R-3m."]}, "run_times": {"this_property": ["r²SCAN single point with band energies, 5 runs (20 atoms, 36 k-points): from 9 s (bands at 57 k-points) to 15 s (bands at 320 k-points) on 16 vCPUs, summing to 62 s.", "BoltzTraP2, band interpolation and Boltzmann transport (20 atoms, 6 bands, 581 irreducible k-points): 6 s on 4 vCPUs (AMD EPYC).", "Together these used 17 vCPU-minutes."]}}